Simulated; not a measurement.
{"formula": "Cs5HgBi2", "space_group": "C2/c", "property": "electric field gradients and quadrupole couplings", "method": {"name": "r²SCAN+rVV10", "program": "dft", "known_error": "These runs use the DFT code's usual PAW data, as the ground state did."}, "notes": ["Spin–orbit coupling is left out, which can move the gradients at and beside Hg and Bi. In our tests it moved some heavy elements' by next to nothing, and Bi's in Bi₂Se₃ by over half.", "We haven't compared a gradient at Hg with measurement, so the known error doesn't cover it.", "The gradients are those of the magnetic state, whose order, uneven filling of the orbitals or slight distortion can give a site a gradient or an asymmetry that the structure's symmetry forbids. Where it makes a site's atoms differ, the largest is given. An NQR line leaves out the hyperfine field of that order, which would split it.", "The remaining notes are on the crystal's structure and ground state.", "The ground state's band edges weren't searched for again with spin–orbit coupling, so its gap with that may be too wide. The ground state's two gaps alone don't show whether spin–orbit coupling has inverted the bands.", "Without spin–orbit coupling, the gap in r²SCAN+rVV10 of a compound of Pb, Bi or Po can be far wider than the real one, as it is in PbTe and Bi₂Te₃.", "r²SCAN+rVV10 can choose the wrong magnetic order, or give one to a crystal that really has none."], "caution": "The crystal's structure or ground state is in some doubt; see the notes after the results.", "structure": {"cell": {"a": 6.96, "b": 11.208, "c": 21.769, "beta": 99.08}, "sites": [["Cs", "4e", 0, 0.1438, 0.25], ["Cs", "8f", 0.0312, 0.1782, 0.0543], ["Cs", "8f", 0.06, 0.5008, 0.647], ["Hg", "4e", 0, 0.7712, 0.25], ["Bi", "8f", 0.0646, 0.1543, 0.6262]], "relaxed_in": "r²SCAN+rVV10", "starting_structure": "a calculated one from the Alexandria database"}, "values": {"sites": {"Cs1": {"Vzz_1e21_V_per_m2": 4.28, "asymmetry": 0.29, "isotope": "133Cs", "quadrupole_coupling_size_MHz": 0.355, "highest_NQR_line_MHz": 0.075}, "Cs2": {"Vzz_1e21_V_per_m2": 1.35, "asymmetry": 0.39, "isotope": "133Cs", "quadrupole_coupling_size_MHz": 0.112, "highest_NQR_line_MHz": 0.024}, "Cs3": {"Vzz_1e21_V_per_m2": 10.8, "asymmetry": 0.36, "isotope": "133Cs", "quadrupole_coupling_size_MHz": 0.899, "highest_NQR_line_MHz": 0.19}, "Hg": {"Vzz_1e21_V_per_m2": -42.1, "asymmetry": 0.61, "isotope": "201Hg", "quadrupole_coupling_size_MHz": 394, "highest_NQR_line_MHz": 209}, "Bi": {"Vzz_1e21_V_per_m2": 51.7, "asymmetry": 0.22, "Vzz_axis": "towards a neighbouring Hg", "isotope": "209Bi", "quadrupole_coupling_size_MHz": 527, "highest_NQR_line_MHz": 87.5}}}, "ground_state": {"method": "r²SCAN+rVV10", "program": "dft", "energy_above_hull_meV_per_atom": 48, "magnetic_order": "antiferromagnetic"}, "notes_on_the_results": {"notes": ["The gradients are for atoms at rest. Vzz is the tensor's principal value of largest size. A coupling is the size of eQVzz/h, for the isotope's tabulated quadrupole moment Q (Stone, IAEA, INDC(NDS)-0833, 2021, and for Bi arXiv:2503.19488). A site's number counts its element's sites in the structure's order.", "By Löwdin's projections in the DFT code, Bi's p orbital along the axis of Vzz holds 1.19 electrons, and the two across it 1.37 each on average. These counts move charge from anions to cations, so they compare only between sites with like neighbours, and to about 0.03 electron. In our tests an imbalance of under 0.2 electron followed the gradient poorly.", "The remaining notes are on the crystal's structure and ground state.", "The crystal's relaxation moved far from the starting structure."]}, "run_times": {"this_property": ["r²SCAN+rVV10 single point with electric field gradients (32 atoms, 60 k-points, spin-polarised): 2.0 min on 16 vCPUs (Intel Xeon).", "r²SCAN+rVV10 single point (32 atoms, 60 k-points, spin-polarised): 8.6 min on 16 vCPUs (Intel Xeon).", "Together these used 2.8 vCPU-hours."]}}